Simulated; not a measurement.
{"formula": "Nb4FeP", "space_group": "P4/mcc", "property": "surface energy and work function", "of": {"face": "(0 0 1)", "termination": "half a plane of FeP, with 4 Nb at 1.25 Å beneath it as cut"}, "method": {"name": "r²SCAN on a slab", "program": "dft", "known_error": "In our r²SCAN tests on four faces of Fe and Ni, work functions were 0.25 to 1.0 eV too low, and Fe's mean surface energy matched measurement; other magnets' are untested."}, "notes": ["The surface stress is rough: in our test on one face of a metal, it went from 0.8 to 1.9 N/m with the mesh and the thickness.", "The moments are sizes, for each element's outermost atoms, however deep those lie. Each is within a sphere whose radius is about 0.4 of its atom's shortest bond, so a change in that bond at the face changes the value by that alone.", "The cut leaves half of one plane on each side, and a face that ends in a whole plane can have very different values.", "The slab is bare and stoichiometric. A learned potential (PET-OMat) chose its cut and starting positions, from which r²SCAN relaxed it. A reconstruction may have been missed, and no other thickness was tried.", "The remaining notes are on the crystal's structure and ground state.", "r²SCAN puts the magnetic metals Cr, Fe and Co too low in energy beside many of their compounds, so one that has been made can seem unstable, most of all where that element is among its competing phases.", "r²SCAN can give a metal moments that are too large, or that the real one lacks, and can choose the wrong order."], "caution": "Some of these results are doubtful; see the notes after them.", "structure": {"cell": {"a": 6.168, "c": 4.992}, "sites": [["Nb", "8m", 0.1622, 0.3378, 0], ["Fe", "2a", 0, 0, 0.25], ["P", "2c", 0.5, 0.5, 0.25]], "relaxed_in": "r²SCAN", "starting_structure": "a calculated one from the Materials Project", "slab": {"atoms": 72, "thickness_A": 15.0, "surface_cell": {"a": 6.17, "b": 12.34, "gamma": 90.0}}}, "values": {"surface_energy_J_per_m2": 2.29, "work_function_eV": 4.2, "tensile_surface_stress_averaged_over_directions_N_per_m": 2.2, "outer_atoms_move_out_from_slab_middle_A": {"Fe": 0.02, "P": -0.12}, "moment_within_spheres_of_topmost_atoms_μB": {"Fe": 2.78}, "their_moment_within_spheres_in_the_crystal_μB": {"Fe": 1.83}}, "ground_state": {"method": "r²SCAN", "program": "dft", "energy_above_hull_meV_per_atom": 131, "magnetic_order": "ferromagnetic"}, "notes_on_the_results": {"notes": ["The slab was started in the crystal's magnetic order, and no other was tried at the face. Some Fe atoms near a face lost over 1.5 μB. That may be real, but the run may also have settled in a higher state, which would make its values false.", "The cut breaks 31.5 Nb–Nb (2.93 to 3.20 Å), 10.5 Nb–Fe (2.63 Å), 10.5 Nb–P (2.63 Å), 2.6 Fe–Fe (2.50 Å) and 2.6 P–P (2.50 Å) bonds per nm², for the two new faces together.", "Another cut of this face gives 2.3 J/m², as the mean of its two sides."]}, "run_times": {"this_property": ["The learned potential PET-OMat, first guess at the structure, which DFT may not use (12 atoms): 7 s on 4 vCPUs (AMD EPYC).", "The learned potential PET-OMat, screening and relaxations of candidate slabs, 4 runs: from 66 s (at most 96 atoms, 1 face) to 2.2 min (at most 96 atoms, 12 faces) on 16 vCPUs (AMD EPYC), summing to 6.5 min.", "r²SCAN relaxation in a fixed cell, 2 runs (spin-polarised, cell with vacuum): 2.0 min (48 atoms, 24 k-points, 5 steps) and 3.5 min (36 atoms, 36 k-points, 7 steps) on 16 vCPUs (AMD EPYC).", "r²SCAN single point, 2 runs (spin-polarised): 5 s (24 atoms, 605 k-points) and 7 s (48 atoms, 55 k-points, cell with vacuum) on one H100 GPU.", "r²SCAN single point, 2 runs (spin-polarised): 53 s (12 atoms, 1,053 k-points) and 4.2 min (36 atoms, 81 k-points, cell with vacuum) on 4 vCPUs.", "r²SCAN relaxation in a fixed cell, 4 runs (spin-polarised, cell with vacuum): from 1.9 min (36 atoms, 40 k-points, 7 steps) to 14 min (72 atoms, 18 k-points, 10 steps) on 16 vCPUs (AMD EPYC), summing to 26 min.", "r²SCAN single point, 6 runs (spin-polarised): from 58 s (12 atoms, 1,155 k-points) to 10 min (72 atoms, 45 k-points, cell with vacuum) on 16 vCPUs (AMD EPYC), summing to 21 min.", "Together these used 16 vCPU-hours and 12 s of an H100.", "These runs were for 6 cuts of its faces together."]}}